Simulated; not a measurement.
{"formula": "Ag2HfSn", "space_group": "P4/mmm", "property": "relaxed structure and formation energy", "method": {"name": "r²SCAN", "program": "dft", "known_error": "On alloys and other crystals with few anions or none in our tests, it missed measured formation enthalpies by 0.05 eV per atom and volumes by 1.5% on average. Its competing phases and elements may have used any of our builds. Put on one zero, their energies agreed within 0.13 meV per atom in nine of ten, but about one magnetic run in fifty ended in another state."}, "notes": ["A learned potential took the relaxation's first steps, and DFT finished it. No distortion of lower symmetry was looked for, except any that an order of spins or orbitals brings, so the crystal may be unstable against one.", "The values with spin–orbit coupling rest on a further run, with no atom moved. All the others leave it out.", "The hull is built from a list of measured and predicted phases of these elements, in the same method. Most of those were relaxed by a learned potential and then loosely by DFT, which in a few left the potential's cell as it was.", "In our tests the cohesive energies of 22 transition metals missed by 0.4 eV per atom on average, and a compound carries its elements' errors in proportion.", "The states at the Fermi level are averaged over about 0.1 eV.", "The formation energy is relative to fcc Ag, hcp Hf and grey Sn.", "Our list of phases has no other structure of this formula, so none was compared.", "r²SCAN puts grey tin, the reference for Sn, about 0.1 eV per atom too far below white tin, the metal (against the real difference in Mehl et al., arXiv:2010.07168). So a metal's formation energy can be about 0.1 eV too high for each Sn atom, as our fit to measured intermetallics also finds, with a wide scatter. That changes its energy above the hull only where elemental Sn is a competing phase."], "values": {"formation_energy_eV_per_atom": -0.091, "energy_above_hull_meV_per_atom": 106, "cohesive_energy_eV_per_atom": 3.93, "band_gap_eV": 0.0, "states_at_fermi_level_per_eV_per_atom": 0.37, "unenhanced_sommerfeld_coefficient_mJ_per_K2_per_mol_of_atoms": 0.87, "density_g_per_cm3": 10.82, "volume_Å3_per_atom": 19.68, "magnetic_order": "none", "formation_energy_with_spin_orbit_eV_per_atom": -0.09, "band_gap_with_spin_orbit_eV": 0.0, "states_at_fermi_level_with_spin_orbit_per_eV_per_atom": 0.36, "dimensions_of_bonding": 3, "is_polar": false, "nearest_neighbours_Å": {"Ag–Ag": 2.92, "Hf–Sn": 2.92}, "neighbours": {"Ag": "4 Ag at 2.92 Å, 4 Hf at 3.10 Å and 4 Sn at 3.10 Å [cuboctahedron]", "Hf": "4 Sn at 2.92 Å and 8 Ag at 3.10 Å [cuboctahedron]", "Sn": "4 Hf at 2.92 Å and 8 Ag at 3.10 Å [cuboctahedron]"}, "lowest_mixture_of_other_formulas": [{"formula": "Ag", "share_of_atoms": 0.5}, {"formula": "Hf5Sn4", "space_group": "P6_3/mcm", "share_of_atoms": 0.375, "formation_energy_eV_per_atom": -0.436, "structure_is_from": "the Materials Project"}, {"formula": "HfSn2", "space_group": "P6_222", "share_of_atoms": 0.125, "formation_energy_eV_per_atom": -0.264, "structure_is_from": "the Materials Project"}], "energy_above_that_mixture_meV_per_atom": 106}, "structure": {"cell": {"a": 4.126, "c": 4.624}, "sites": [["Ag", "2e", 0, 0.5, 0.5], ["Hf", "1a", 0, 0, 0], ["Sn", "1c", 0.5, 0.5, 0]], "relaxed_in": "r²SCAN", "before_relaxation": {"source": "a calculated one from the Alexandria database", "space_group": "P4/mmm", "cell": {"a": 4.166, "c": 4.623}, "sites": [["Ag", "2e", 0, 0.5, 0.5], ["Hf", "1a", 0, 0, 0], ["Sn", "1c", 0.5, 0.5, 0]]}}, "notes_on_the_results": {"notes": ["No lower state came from starting with parallel or opposed spins."]}, "run_times": {"relaxation_and_ground_state": ["The learned potential PET-MAD, first guess at the structure, which DFT may not use (4 atoms): 10 s on 4 vCPUs (Intel Xeon).", "r²SCAN single point, 11 runs: from 5 s (4 atoms, 392 k-points, light settings) to 21 s (8 atoms, 196 k-points, spin-polarised, light settings) on 4 vCPUs, summing to 98 s.", "r²SCAN relaxation (4 atoms, 490 k-points, 7 steps): 19 s on 4 vCPUs (Intel Xeon).", "r²SCAN relaxation (4 atoms, 2,560 k-points, 5 steps): 14 s on 16 vCPUs (AMD EPYC).", "r²SCAN single point with band energies (4 atoms, 588 k-points, bands at 249 k-points): 8 s on 4 vCPUs (AMD EPYC).", "r²SCAN single point with density of states (4 atoms, 2,000 k-points): 30 s on 4 vCPUs (Intel Xeon).", "r²SCAN+SOC single point with density of states (4 atoms, 2,000 k-points): 10 s on 16 vCPUs (AMD EPYC).", "Together these used 17 vCPU-minutes."]}}